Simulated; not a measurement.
{"fragment": "CH3NH2", "formula": "CH5N", "face": "NiSi(010)", "about": "Part of a network of reactions for the thermal atomic layer deposition of NiSi on itself. The slab was cut from the crystal at rev-vdW-DF2's lattice (a = 5.156, b = 3.364, c = 5.600 Å), and is 6.7 Å thick, with its lowest 40% of atoms held and Ni and Si outermost. In rev-vdW-DF2 its surface energy is 16% above that of the lowest face that was tried, (111), at chemical potentials midway between those of the film's equilibria with its two neighbouring solids. In rev-vdW-DF2's tests of this slab with Cl, CO and an adatom, a finer k-mesh than the energies' moved an energy of adsorption by up to 0.01 eV (0.9%), a wider cell (where the site was the same) by 0.05 eV (3.9%), and more held layers by 0.03 eV (2.3%), where the percentages are of those energies' mean size. Large adsorbates in the wide cell also shift the top atoms sideways, by up to 0.5 Å, which those tests don't cover. ", "method": "Plane-wave PAW DFT. rev-vdW-DF2 made the structures and vibrations, from starts that learned potentials proposed, and r²SCAN+rVV10, optB88-vdW and RPBE are single points on those structures. optB88-vdW is close kin to rev-vdW-DF2, so their agreement shows little, and RPBE has no dispersion, so it binds large fragments too weakly. A star marks what is adsorbed. Each fragment is alone in its cell on a clean face, where a film that grows is crowded and rough. Energies are electronic, with no zero-point energy unless they say so. The slab is Ni40Si40, with its lowest 32 atoms held, in a cell of 1.16 nm² by 25 Å, with a dipole correction. Its k-mesh is 2×2 shifted for structures and 3×3 shifted for energies, which are extrapolated from a Gaussian smearing of 0.2 eV. Each energy had a search for lower electronic states. rev-vdW-DF2's also tested for a magnet, and the other methods have spin only where it found one. Free molecules and solids were relaxed in rev-vdW-DF2 too, in cells and meshes of their own, and each method has one cutoff for them and the slab. Atoms count as bonded within 1.22 times the sum of their covalent radii plus 0.1 Å, and hollows of different stacking aren't told apart. Wavenumbers are with the slab held still, so by the reduced mass the stretch of a bond to one of its atoms is too low, by up to about half where that atom is much the lighter.", "search": "The learned potential PET-MAD relaxed 40 starts, which were made by docking it at random sites. It then tried 16 changes to the lowest. Another learned potential relaxed 96 more starts. DFT relaxed 5 of the proposed structures.", "known_errors": ["Against 9 binding energies of H, O and small molecules on Ru, Rh and Ir, derived from measurements, the mean absolute error was 0.33 eV (29% of the mean size) in rev-vdW-DF2, 0.49 (43%) in r²SCAN+rVV10, 0.33 (29%) in optB88-vdW and 0.29 (25%) in RPBE. In rev-vdW-DF2, all of them were too strong. RPBE's error is mostly that of NH₃ and two alkanes, which it binds too weakly or not at all. In rev-vdW-DF2, 7 differences between them of over 0.2 eV (0.61 on average) were 25% off, and 100% had the right sign. So rev-vdW-DF2 missed our pass mark (0.2 eV and 25%, with differences under 50% off and 85% right in sign). Trends between faces are barely tested. No measured case had a halogen, a precursor or a large ligand, or was on Mo or a compound.", "A random 75 early fragments were searched again, about three times as hard and from another seed. In rev-vdW-DF2 that found a state over 0.1 eV lower (3% of a mean formation energy) in 6 of them, by at most 0.8 eV. The larger ones among them had had about 50 to 65 starts on PET-MAD, where later ones have 112."], "adsorption_energy_eV": {"reaction": "CH3NH2(g) → CH3NH2*", "rev-vdW-DF2": -1.43, "r²SCAN+rVV10": -1.64, "optB88-vdW": -1.41, "RPBE": -0.75, "range": "0.89 eV, 68% of their mean size (0.23 eV without RPBE)", "signs": "agree"}, "formation_energy_eV": {"reaction": "CH4(g) + NH3(g) → CH3NH2* + H2(g)", "rev-vdW-DF2": -0.39, "r²SCAN+rVV10": -0.49, "optB88-vdW": -0.38, "RPBE": 0.41, "range": "0.90 eV, 216% of their mean size (0.11 eV without RPBE)", "signs": "differ, but only by RPBE's"}, "desorption": {"about": "Whole, by detailed balance with an ideal gas, assuming that every collision sticks with no barrier, on 15 sites a nm². It may react sooner. The adsorbate's atoms vibrate harmonically on a rigid slab, with imaginary modes and those under 50 cm⁻¹ raised to that, which understates the entropy of what is loosely bound.", "°C": [200, 300, 400], "rev-vdW-DF2_zero_point_change_on_adsorbing_eV": 0.08, "free_energy_of_adsorption_at_10_Pa_eV": {"rev-vdW-DF2": [-0.15, 0.1, 0.35], "r²SCAN+rVV10": [-0.36, -0.11, 0.14], "optB88-vdW": [-0.13, 0.12, 0.37], "RPBE": [0.54, 0.79, 1.03]}, "log10_rate_constant_per_s": {"rev-vdW-DF2": [2.6, 5.0, 6.7], "r²SCAN+rVV10": [0.3, 3.2, 5.1], "optB88-vdW": [2.8, 5.2, 6.9], "RPBE": [9.9, 11.0, 11.8], "range": [9.6, 7.8, 6.7], "range_without_RPBE": [2.5, 2.0, 1.8]}}, "in_rev-vdW-DF2": {"bonded": "N to 1 Si", "bonds_to_the_slab_Å": {"N5–Si(s)": [1.96]}, "own_bonds_Å": {"C1–H2": 1.1, "C1–H3": 1.1, "C1–H4": 1.1, "C1–N5": 1.49, "N5–H6": 1.04, "N5–H7": 1.03}, "bader_charge_e": -0.05, "bader_charges_e": {"C1": 0.28, "H2": 0.03, "H3": 0.05, "H4": 0.05, "N5": -1.23, "H6": 0.39, "H7": 0.38}, "work_function_eV": {"clean": 5.01, "with_it": 4.12}, "largest_move_of_a_slab_atom_Å": 0.1, "wavenumbers_cm-1": "55 98 133 210 228 398 666 971 993 1039 1228 1270 1397 1439 1443 1518 2957 3037 3048 3166 3248", "poses_and_their_eV_above_it_on_the_structures_mesh": [["N to 1 Si", 0.0], ["N to 1 Si", 0.06], ["N to 1 Ni", 0.4]], "structure_Å": "C1 0.00 0.00 2.83; H2 -0.52 -0.12 3.79; H3 0.98 -0.49 2.87; H4 0.14 1.07 2.61; N5 -0.79 -0.62 1.74; H6 -1.74 -0.19 1.67; H7 -0.96 -1.62 1.91; Si(s) 0.00 -0.44 -0.04"}, "run_times": ["a search for a fragment's poses with the learned potential PET-MAD (87 atoms): 237 s on 16 vCPUs (Intel Xeon).", "relaxations with a learned potential, and not DFT (87 atoms): 12 s on one shared H100.", "rev-vdW-DF2 relaxation of a slab, 6 runs (80 to 87 atoms): 40 to 265 s each on 16 vCPUs (AMD EPYC, Intel Xeon).", "rev-vdW-DF2 single point on a slab, with a search for lower electronic states, 3 runs (80 to 87 atoms): 38 to 545 s each on 16 vCPUs (AMD EPYC, Intel Xeon).", "r²SCAN+rVV10 single point on a slab, with a search for lower electronic states, 2 runs (80 to 87 atoms): 343 to 477 s each on 16 vCPUs (Intel Xeon).", "optB88-vdW single point on a slab, with a search for lower electronic states, 2 runs (80 to 87 atoms): 35 to 132 s each on 16 vCPUs (AMD EPYC, Intel Xeon).", "RPBE single point on a slab, with a search for lower electronic states, 2 runs (80 to 87 atoms): 28 to 45 s each on 16 vCPUs (AMD EPYC).", "rev-vdW-DF2 force constants of an adsorbate by finite differences in the DFT code, 2 runs (87 atoms): 346 to 463 s each on 16 vCPUs (AMD EPYC)."]}